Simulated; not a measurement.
{"formula": "EuNp4N5", "space_group": "R-3m", "property": "magnetic ground state among collinear orders", "method": {"name": "r²SCAN", "program": "dft", "known_error": "On compounds of Ce, Yb and the actinides in our tests, it told rightly whether a magnet has a net moment or is an antiferromagnet in 29 of 41, and gave moments to 30 of 43 that have no magnetic order."}, "notes": ["The moments are spins alone, and a site's is that within a sphere whose radius is about 0.4 of its atom's shortest bond.", "A label such as Np1 counts that element's sites, in the structure's order.", "The polarisation is averaged over about 0.1 eV.", "Eu's filled 4f levels lie too high, and can add states of one spin at the Fermi level, so the polarisation may be far too large.", "r²SCAN puts Eu's filled 4f levels too high, which narrows the gap of a compound of divalent Eu or closes it, and its volume can be 5% too small.", "A partly filled 5f shell has several states in r²SCAN, and a calculation can end in one that is up to 0.1 eV per atom above the lowest, with another gap and another ranking of the magnetic orders. In our tests, r²SCAN's volumes for metals with moments on uranium, plutonium or americium ran from 6% too small to 15% too large.", "The moments on neptunium are the spins alone, without the orbital moment, which opposes the spin and is usually as large or larger. The real moments on neptunium, and their order, may be quite different, and in many such metals they vanish.", "DFT can miss strong correlation in the 5f bands of neptunium, so the real states at the Fermi level may be quite different.", "r²SCAN can give a metal moments that are too large, or that the real one lacks, and can choose the wrong order."], "caution": "Some of these results are doubtful; see the notes after them.", "values": {"magnetic_order": "ferrimagnetic", "kind_of_order_is_decided_in_this_method": false, "net_moment_μB_per_formula_unit": 6.27, "magnetisation_T": 0.47, "site_moments_μB": {"Eu": 6.57, "Np1": -3.0, "Np2": 2.79, "N1": 0.15, "N3": -0.18}, "spin_polarisation_at_fermi_level_percent": 6, "with_spin_orbit": {"sizes_of_spin_moments_μB": {"Eu": 6.53, "Np": {"from": 2.68, "to": 2.88}, "N": 0.16}, "net_spin_moment_μB_per_formula_unit": 19.95}, "without_it_on_the_same_k_points": {"sizes_of_spin_moments_μB": {"Eu": 6.57, "Np": {"from": 2.78, "to": 3.01}, "N": {"from": 0.01, "to": 0.18}}, "net_spin_moment_μB_per_formula_unit": 6.18}, "list_of_orders": [{"order": "the ground state's order (spins opposed in none of the Np1–Np1 pairs at 3.48 Å, all of the Np1–Np2 pairs at 3.52 Å, none of the Np1–Np1 pairs at 4.94 Å, all of the Np1–Np2 pairs at 4.97 Å, none of the Eu–Np2 pairs at 3.57 Å and all of the Eu–Np1 pairs at 6.16 Å) with another filling of the orbitals", "energy_meV_per_magnetic_atom": -35}, {"order": "spins opposed in all of the Np1–Np1 pairs at 3.48 Å, half of the Np1–Np2 pairs at 3.52 Å, all of the Np1–Np1 pairs at 4.94 Å, half of the Np1–Np2 pairs at 4.97 Å, none of the Eu–Np2 pairs at 3.57 Å and half of the Eu–Np1 pairs at 6.16 Å", "energy_meV_per_magnetic_atom": -34}, {"order": "spins opposed in all of the Np1–Np1 pairs at 3.48 Å, all of the Np1–Np2 pairs at 3.52 Å, all of the Np1–Np1 pairs at 4.94 Å, all of the Np1–Np2 pairs at 4.97 Å, none of the Eu–Np2 pairs at 3.57 Å and all of the Eu–Np1 pairs at 6.16 Å", "energy_meV_per_magnetic_atom": -28}, {"order": "Eu opposed to Np (spins opposed in none of the Np1–Np1 pairs at 3.48 Å, none of the Np1–Np2 pairs at 3.52 Å, none of the Np1–Np1 pairs at 4.94 Å, none of the Np1–Np2 pairs at 4.97 Å, all of the Eu–Np2 pairs at 3.57 Å and all of the Eu–Np1 pairs at 6.16 Å)", "energy_meV_per_magnetic_atom": -12.9}, {"order": "the ground state's order (spins opposed in none of the Np1–Np1 pairs at 3.48 Å, all of the Np1–Np2 pairs at 3.52 Å, none of the Np1–Np1 pairs at 4.94 Å, all of the Np1–Np2 pairs at 4.97 Å, none of the Eu–Np2 pairs at 3.57 Å and all of the Eu–Np1 pairs at 6.16 Å)", "energy_meV_per_magnetic_atom": 0}]}, "structure": {"cell": {"a": 3.527, "c": 43.034}, "sites": [["Eu", "3a", 0, 0, 0], ["Np", "6c", 0, 0, 0.1996], ["Np", "6c", 0, 0, 0.4008], ["N", "3b", 0, 0, 0.5], ["N", "6c", 0, 0, 0.1007], ["N", "6c", 0, 0, 0.295]], "relaxed_in": "r²SCAN", "starting_structure": "a calculated one, made by putting other elements into a structure from the Materials Project or the Crystallography Open Database and relaxing it with the learned potential PET-OMat"}, "ground_state": {"method": "r²SCAN", "program": "dft", "energy_above_hull_meV_per_atom": 9}, "notes_on_the_results": {"notes": ["The values with spin–orbit coupling rest on a further run, with no atom moved and the spins started along c. All the others leave it out. A first run with the coupling lost most or all of the spin moments, or their order, so the values with it are from a repeat, which started from larger moments and ended lower in energy. A small change in an actinide's spin doesn't show that the coupling matters little.", "By their coarse meshes of k-points, the list's energies can be several meV off.", "The magnetic order is undecided, since the lowest states are too close to rank with confidence. One of them has a net moment of 13.7 μB per formula unit, and the values are for another. Np spins are parallel out to 3.49 Å, and opposed in all of the Np1–Np2 pairs at 3.50 Å and in none of the Np1–Np1 pairs at 3.53 Å. The pairs of Np spins that N bridges at over 140° are Np–N–Np at 4.97 Å (180°), 2/3 opposed.", "No state is clearly lower than this one, of those found from 22 collinear starts. The list's distances and energies, per Eu or Np atom, are from rougher runs with fewer k-points, on the structure relaxed from parallel spins. With the two compared states relaxed and with the full k-points, the lowest of them lies 0.1 meV per Eu or Np atom below this state, which is too little to count. Some spins of a parallel start turned over by themselves, so there is no relaxed parallel state to compare with. The list leaves out further states, from −25 up.", "Spin–orbit coupling takes the ground state's density of states at the Fermi level from 0.65 to 0.85 per eV per atom. So large a change may come from a sharp peak, and is then unreliable."]}}